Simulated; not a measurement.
{"formula": "Cd4PoSe3", "space_group": "Pmm2", "property": "orbital make-up of the electronic states", "method": {"name": "r²SCAN+rVV10, with Löwdin's projections of the states", "program": "our DFT code", "known_error": "In our tests on 61 crystals, our DFT code and VASP agreed within 0.05 eV on a centre and 1 point on a share nine times in ten, but another choice of orbitals often changes a share by 10 to 60% of itself, and typically moves a centre by 0.1 eV, or by 0.3 for an early metal's d and 0.7 for a metal's p."}, "notes": ["Our DFT code projects the states on free atoms' orbitals, made orthogonal by Löwdin's method, and our own script averages over energy, so counts and shares are approximate.", "A shell's centre is the mean energy of the middle 80% of its filled states, over all its element's atoms, and its marks are the means around their 10% and 90% points. Its count includes its share of the bonds, so a formally empty shell has one too.", "In our tests against measurement (in arXiv:1505.05245 and arXiv:2007.11150), r²SCAN put the d states of Zn and Cd 1.6 to 3.2 eV too high.", "Energies are from the valence-band top, and states are counted down to −17 eV. A shell may have gaps between its marks, so its centre is a mean and needn't be a level. Weight in a distant band can pull a mark far out, and the centre too.", "The shares of the highest filled and the lowest empty state are means over any states that are degenerate with them. Those within 0.3 eV can differ, since a flatter band nearby can outweigh that state.", "These states are calculated without spin–orbit coupling, which would split Po 6p and Se 4p, and could mix or swap the make-up of the band edges.", "The remaining notes are on the crystal's structure and ground state.", "Nearly all the compounds of Po from which the hull is built are copies of like elements' compounds, so a missing competing phase is likelier than usual.", "Without spin–orbit coupling, the gap in r²SCAN+rVV10 of a compound of Pb, Bi or Po can be far wider than the real one, as it is in PbTe and Bi₂Te₃.", "With spin–orbit coupling a gap in r²SCAN+rVV10 is usually too narrow, so it needn't be nearer the real one than the gap without."], "caution": "Some of these results are doubtful; see the notes after them.", "structure": {"cell": {"a": 4.418, "b": 8.854, "c": 6.231}, "sites": [["Cd", "1a", 0, 0, 0], ["Cd", "1b", 0, 0.5, 0.0537], ["Cd", "2h", 0.5, 0.2671, 0.5541], ["Po", "1c", 0.5, 0, 0.2926], ["Se", "1d", 0.5, 0.5, 0.2895], ["Se", "2g", 0, 0.2619, 0.7917]], "relaxed_in": "r²SCAN+rVV10", "starting_structure": "a guess, made by putting other elements into another crystal's structure, with its cell estimated from like compounds, by learned potentials and a fit to DFT's volumes"}, "values": {"filled_shells": {"Cd 4d": {"electrons_per_atom": 10.0, "centre_eV": -8.5, "lower_mark_eV": -8.7, "upper_mark_eV": -8.2}, "Po 6p": {"electrons_per_atom": 5.0, "centre_eV": -1.86, "lower_mark_eV": -4.4, "upper_mark_eV": -0.6}, "Se 4p": {"electrons_per_atom": 5.2, "centre_eV": -2.67, "lower_mark_eV": -5.1, "upper_mark_eV": -1.2}}, "shares_within_0.3_eV_of_the_valence_band_top_percent": {"Po 6p": 79, "Se 4p": 13, "Cd 4d": 3, "the rest": 4}, "shares_within_0.3_eV_of_the_conduction_band_bottom_percent": {"Se 4p": 7, "Po 6p": 4, "the rest": 89}, "shares_of_the_highest_filled_state_percent": {"Po 6p": 80, "Se 4p": 14, "Cd 4d": 3, "the rest": 3}, "shares_of_the_lowest_empty_state_percent": {"the rest": 100}}, "ground_state": {"method": "r²SCAN+rVV10", "program": "our DFT code", "energy_above_hull_meV_per_atom": 17, "magnetic_order": "none"}, "notes_on_the_results": {"notes": ["At the conduction-band bottom the band is so light that few k-points lie near it, so the shares within 0.3 eV of it may be off by 10 points.", "The rest of the states lies in shells that aren't named, such as most elements' outer s, or in no orbital, as between the atoms. At the conduction-band bottom it is so large that the named shells are a poor description. Most metals' empty p shells aren't projected on, so their neighbours' counts and shares take in part of that weight."]}, "run_times": {"this_property": ["Our DFT code, r²SCAN+rVV10 single point with density of states (8 atoms, 140 k-points, 819-point k-mesh for the density of states): 65 s on 16 vCPUs (Intel Xeon)."]}}